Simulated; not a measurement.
{"formula": "Hf2NiSn", "space_group": "P2_1/m", "property": "optical response and colour of a metal", "method": {"name": "r²SCAN", "program": "dft", "known_error": "In our tests on 21 metals, its reflectance near 633 nm missed the measured one by 4 percentage points in the median, but by 19 to 28 in copper, TiN and AuAl₂, and in an earlier test by 38 in VN."}, "notes": ["The spectrum is that of independent particles, without local fields or spin–orbit coupling. The free electrons' damping isn't calculated, but taken as 0.1 eV. The transitions between bands are smeared by 0.1 eV, and their lifetimes, which would smooth peaks and dips, are left out.", "A reflectance is a flat surface's at normal incidence, and the colour is that of its mirror reflection in daylight. They and ε are means over polarisations. The film is free-standing and has that mean ε, and the sunlight is AM1.5G. The sphere is far smaller than the wavelength, and a value for a range is a mean over photon energy.", "The lowest plasmon is taken as the first energy at which ε₁ rises through zero with an ε₂ under 2, or under 5 if that zero is sharp. The strongest peak of energy loss can lie far higher. Over 8 eV ε₁ often grazes zero, so the plasmon can be many eV wide, and another zero could have counted. Its energy hasn't been tested against measurement."], "structure": {"cell": {"a": 5.64, "b": 3.702, "c": 7.809, "beta": 107.5}, "sites": [["Hf", "2e", 0.1665, 0.25, 0.4023], ["Hf", "2e", 0.7525, 0.25, 0.947], ["Ni", "2e", 0.1201, 0.25, 0.8], ["Sn", "2e", 0.6164, 0.25, 0.2929]], "relaxed_in": "r²SCAN", "starting_structure": "a guess, made by putting other elements into a known structure and scaling its cell"}, "values": {"unscreened_plasma_energy_of_free_electrons_eV": 3.69, "least_unscreened_plasma_energy_over_polarisations_eV": 2.68, "polarisation_of_plasmon_and_onset": "in the direction in which the crystal conducts best", "lowest_plasmon_eV": 16.36, "interband_onset_eV": null, "reflectance_percent": {"450 nm": 40, "550 nm": 40, "633 nm": 47, "650 nm": 48}, "permittivity_at_633_nm": {"ε1": -0.15, "ε2": 13}, "interband_ε2": {"0.5 eV": 65, "0.75 eV": 44, "1 eV": 29, "1.25 eV": 20, "1.5 eV": 18, "2 eV": 12, "3 eV": 12, "5 eV": 11}, "plasmonic_quality_−ε1/ε2_at_633_nm": 0.01, "colour_CIELAB": {"L*": 70, "a*": 5, "b*": 1, "C*": 5}, "sunlight_absorbed_by_an_opaque_piece_percent": 47, "daylight_through_a_10_nm_film_percent": 37, "width_of_hyperbolic_range_eV": 0.0, "absorption_of_a_small_sphere_in_water_um2_per_um3": {"400 to 700 nm": 17, "700 to 1350 nm": 7.1}, "mean_interband_ε2_from_800_to_2500_nm": 33}, "ground_state": {"method": "r²SCAN", "program": "dft", "energy_above_hull_meV_per_atom": 140, "magnetic_order": "none"}, "notes_on_the_results": {"notes": ["The free electrons' plasma energy is 3.69 eV (4.7 along b, 3.4 at 51° from a and 2.7 at 33° from c). The plasmon is given for light polarised in the direction in which the crystal conducts best. That polarisation's ε₁ first rises through zero at 1.77 eV, but with an ε₂ of 14 that is too damped to count as a plasmon. The lowest zero that is sharp, or has little loss, is the plasmon at 16.36 eV.", "For light polarised in the direction in which the crystal conducts best, the ε₂ of the transitions between bands is already over 1 at 0.3 eV, the lowest energy that is looked at, so no onset is given. A clear window, in which it stays under 1 just above the plasmon, is looked for only where the plasmon lies under 5 eV.", "At 633 nm, by axis, ε is −1.6 + 12i at 22° from c, −0.03 + 15i along b and 1.2 + 12i at 39° from a. Depending on the polarisation, the reflectance runs from 44 to 49%, a contrast of 5 points.", "The absorption of a small sphere of it in water has no strong, clear peak between 0.5 and 5 eV, but rises to 39 μm² per μm³ by 5 eV. The sphere's plasmon needs ε₁ near −3.5 and a small ε₂.", "From 5.43 eV to 5.98 eV, ε₁ is negative for one polarisation and positive for another, and that is the widest of several such stretches. But to count as hyperbolic it has to be larger in size than ε₂ in both, and no such range is 0.05 eV wide. Within that stretch it comes nearest at 5.66 eV, where ε is −1.1 + 10i along b and 1.1 + 10i at 12° from c."]}, "run_times": {"this_property": ["r²SCAN single point with independent-particle optics (8 atoms, 384 k-points, 192-point k-mesh for the optics, 162 bands, k·p interpolation between the k-points): 3.5 min on 4 vCPUs (Intel Xeon)."]}}